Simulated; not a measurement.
{"material": "amorphous Ti₅₉La₄₁ oxide", "family": "optical oxide films and glasses", "design": {"base": "Ti", "second": "La", "second_percent": 41, "third": null, "third_percent": 0, "fourth": null, "fourth_percent": 0}, "nominal_atomic_percent": {"La": 14.67, "O": 64.22, "Ti": 21.11}, "method": "The learned potential PET-MAD-S 1.6 cooled 6 melts of about 100 atoms (starting temperature 3500 to 4100 K) at 76 to 91 K/ps, with its pressure corrected to DFT's, to 45% of their starting temperature, and then to 300 K in a few ps. r²SCAN+rVV10 then relaxed each glass's atoms and volume at 0 K. Springs kept the hot anions from pairing. So fast a quench leaves more disorder than a real glass has, and the composition may really crystallise or unmix. VASP then calculated the cells in r²SCAN+rVV10 at one k-point, without spin. A learned potential proposes how the ions follow a strain or a field, and directions in which it slides are pinned. That can leave one cell's modulus a fifth too high. The moduli are Voigt's averages, an upper bound. Neighbours are counted within 1.32 times the cation's usual distance to its three nearest anions, and their means are over the cations. The mean bond length averages each kind of bond's median. The formation energy is from the elements' crystals and molecules, with no correction. The electrons' responses are plain r²SCAN's. The spectrum is of independent electrons on a finer mesh, with the empty bands raised by HSE06's shift. Tauc's line is fitted where α is 30,000 to 200,000 per cm, and no gap is given where it ends well below the cells' lowest transitions. The index is at 633 nm, from ε∞ in a finite field, with that spectrum's dispersion.", "check_against_measurements": {"summary": "Against measurements on dense films and bulk glasses of oxides and oxynitrides, this method's mean error, and its root-mean-square error in a change, were: density 1% low and 5% (45 cases); Young's modulus 18% low and 21% (29 cases); index 1% high and 3% (34 cases); dielectric constant κ 3% low and 37% (76 cases); Tauc gap 13% low and 23% (31 cases, and 1 with no value). Over amorphous materials of all sorts, they were 1% high and 2% for 50 bond lengths, and 1% high and 13% for 53 coordination numbers. No formation energy or thermal conductivity was compared.", "properties": {"density": {"bar": "met", "least_change_taken_as_resolved": "12%"}, "Young's modulus": {"bar": "missed, with an error in a change of 21% (23% among films), against a bar of 11% and 64% for predicting no change", "least_change_taken_as_resolved": "26%"}, "refractive index": {"bar": "missed, with an error in a change of 4.1% among films, against a bar of 3.5% and 19% for predicting no change", "least_change_taken_as_resolved": "7%"}, "dielectric constant κ": {"bar": "missed, with an error in a change of 37% (45% among films), against a bar of 15% and 90% for predicting no change", "least_change_taken_as_resolved": "57%"}, "Tauc gap": {"bar": "missed, with an error in a change of 23%, against a bar of 9% and 39% for predicting no change", "least_change_taken_as_resolved": "26%"}, "mean bond length": {"bar": "missed, with an error in a change of 2.7% among films, against a bar of 2% and 22% for predicting no change", "least_change_taken_as_resolved": "4%"}, "mean coordination number": {"bar": "missed, with an error in a change of 13% (15% among films), against a bar of 10% and 69% for predicting no change", "least_change_taken_as_resolved": "17%"}}}, "known_limit": "In the comparison with measurements, five of nine films with much La or Zr had a calculated κ of 1.6 to 1.8 times the measured one, though two of LaLuO₃ had a third too little. So a rise in κ that comes from adding either may not be real.", "density_g_per_cm3": {"mean": 5.022, "standard_error": 0.04, "cells": 6}, "youngs_modulus_gpa": {"mean": 96.817, "standard_error": 2.805, "cells": 6}, "refractive_index": {"mean": 2.191, "standard_error": 0.009, "cells": 4}, "static_dielectric_constant": {"mean": 24.634, "standard_error": 0.659, "cells": 4}, "tauc_gap_ev": {"mean": 4.46, "standard_error": 0.024, "cells": 4}, "mean_coordination": {"mean": 6.299, "standard_error": 0.022, "cells": 6}, "mean_bond_length_angstrom": {"mean": 2.21, "standard_error": 0.006, "cells": 6}, "formation_energy_ev_per_atom": {"mean": -3.563, "standard_error": 0.004, "cells": 6}, "neighbours": {"La": {"O": {"number": 7.739, "median_distance_angstrom": 2.504}}, "O": {"La": {"number": 1.773, "median_distance_angstrom": 2.504}, "Ti": {"number": 1.737, "median_distance_angstrom": 1.909}}, "Ti": {"O": {"number": 5.294, "median_distance_angstrom": 1.909}}}, "spectrum": {"note": "Near and below the gap it includes the defect states that so fast a quench leaves.", "photon_energy_ev": [3.5, 4.0, 4.5, 5.0, 5.5, 6.0, 6.5, 7.0, 7.5], "epsilon_2": [0.0, 0.0, 0.047, 0.95, 3.144, 4.744, 4.984, 5.059, 5.155]}, "notes_on_the_results": {"remarks": ["HSE06's highest filled and lowest empty levels at Γ, which may be a defect's, lie 4.42, 4.36, 4.53, 4.47 eV apart in the cells. It puts the six levels on each side of the gap 1.20 eV further apart, on average, than r²SCAN does.", "Tauc's line is fitted to the cells' mean r²SCAN spectrum of independent electrons, raised by that much, where α is 30,000 to 200,000 cm⁻¹. α first reaches 10,000 cm⁻¹ at 4.60 eV and 100,000 cm⁻¹ at 5.05 eV.", "The cells' own indices are 2.192, 2.216, 2.182, 2.173, and those cells' mean density is 5.043 g/cm³."]}, "run_times": ["melt and quench on the learned potential PET-MAD-S 1.6 (with VASP's single points, to correct its pressure), 6 runs (98 to 103 atoms): 8,671 to 10,478 s each on 4 vCPUs (AMD EPYC).", "r²SCAN+rVV10 relaxation in VASP, 6 runs (98 to 103 atoms): 688 to 1,503 s each on 16 vCPUs (AMD EPYC, Intel Xeon).", "r²SCAN response to a field in VASP, 4 runs (98 to 103 atoms): 2,038 to 6,709 s each on 16 vCPUs (AMD EPYC).", "r²SCAN+rVV10 force constants in VASP, 4 runs (98 to 103 atoms): 1,049 to 1,714 s each on 16 vCPUs (AMD EPYC).", "r²SCAN+rVV10 elastic constants in VASP, 6 runs (98 to 103 atoms): 1,555 to 5,284 s each on 16 vCPUs (AMD EPYC, Intel Xeon).", "HSE06 levels in VASP, 4 runs (98 to 103 atoms): 459 to 934 s each on 16 vCPUs (AMD EPYC).", "r²SCAN optical spectrum in VASP, 4 runs (98 to 103 atoms): 831 to 1,784 s each on 16 vCPUs (AMD EPYC, Intel Xeon)."]}